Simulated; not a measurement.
{"formula": "HfTaN", "space_group": "P4/nmm", "property": "plasma frequency and Fermi velocity", "method": {"name": "r²SCAN", "program": "The DFT code and BoltzTraP2 26.3.1", "known_error": "In our tests on 28 metals, its plasma frequencies missed the measured ones by 13% in the median and were mostly too high, most of all in the magnets Fe and FeSn, at 1.7 and 2.6 times the measured."}, "notes": ["BoltzTraP2 interpolated the bands from 544 irreducible k-points. The sums over the Fermi surface are at 300 K, without spin–orbit coupling. The plasma frequency is Drude's, unscreened. All electrons are taken to have one mean free path λ, which isn't calculated. Correlations that make electrons heavier are left out."], "structure": {"origin_choice": 2, "cell": {"a": 3.303, "c": 7.74}, "sites": [["Hf", "2c", 0.25, 0.25, 0.1488], ["Ta", "2c", 0.25, 0.25, 0.5876], ["N", "2c", 0.25, 0.25, 0.8664]], "relaxed_in": "r²SCAN", "starting_structure": "a calculated one, made by putting other elements into a structure from the Materials Project or the Crystallography Open Database and relaxing it with the learned potential PET-OMat"}, "values": {"plasma_frequency_eV": 5.16, "rms_fermi_velocity_1e5_m_per_s": 5.79, "resistivity_times_mean_free_path_1e-16_ohm_m2": 11.5, "lowest_plasma_frequency_eV": 5.12, "highest_plasma_frequency_eV": 5.19, "resistivity_times_mean_free_path_along_best_axis_1e-16_ohm_m2": 10.2, "resistivity_times_mean_free_path_along_worst_axis_1e-16_ohm_m2": 12.2}, "ground_state": {"method": "r²SCAN", "program": "dft", "energy_above_hull_meV_per_atom": 48, "magnetic_order": "none"}, "notes_on_the_results": {"notes": ["The plasma frequency is 5.19 eV in the ab plane and 5.12 along c, with a root mean square of 5.16.", "The resistivity times λ is 12.2 × 10⁻¹⁶ Ω m² in the ab plane and 10.2 along c, with a harmonic mean of 11.5."]}, "run_times": {"this_property": ["r²SCAN single point with band energies, 4 runs (6 atoms, 576 k-points): from 12 s (bands at 92 k-points) to 19 s (bands at 228 k-points) on 4 vCPUs (AMD EPYC), summing to 66 s.", "r²SCAN single point with band energies (6 atoms, 576 k-points, bands at 544 k-points): 9 s on 16 vCPUs (AMD EPYC).", "BoltzTraP2, band interpolation and Boltzmann transport, 3 runs (6 atoms): from 5 s (4 bands, 92 irreducible k-points) to 8 s (5 bands, 544 irreducible k-points) on 4 vCPUs (AMD EPYC), summing to 20 s.", "Together these used 8.1 vCPU-minutes."]}}